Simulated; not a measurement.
{"formula": "La2Ni3PtSb4", "space_group": "P-4m2", "property": "Mössbauer parameters", "of": {"nucleus": "121Sb"}, "method": {"name": "r²SCAN", "program": "dft", "known_error": "In our tests its isomer shifts missed 16 measured ones by 0.5 mm/s on average, and its quadrupole couplings missed 83 measured ones of various elements, three of them Sb's, by 10% in the median."}, "notes": ["The parameters are for atoms at rest. Velocities are for the γ ray of 37.13 keV. The coupling is eQVzz, for the ground level's tabulated quadrupole moment Q of −543 mb (Stone, IAEA, INDC(NDS)-0833, 2021). A site's number counts its element's sites in the structure's order.", "The isomer shift is against InSb, from the density at the nucleus by a straight line that is fitted to the measured shifts of 16 sites. In our tests that line put InSb itself at +0.47 mm/s, and not at zero. How well it ranks similar crystals hasn't been tested.", "Spin–orbit coupling is left out, which can move the gradients at and beside Pt and Sb. In our tests it moved some heavy elements' by next to nothing, and Bi's in Bi₂Se₃ by over half."], "values": {"sites": {"Sb1": {"isomer_shift_mm_per_s": 0.29, "quadrupole_coupling_mm_per_s": 7.94, "Vzz_1e21_V_per_m2": -18.1, "asymmetry": 0, "Vzz_axis": "along c"}, "Sb2": {"isomer_shift_mm_per_s": 0.27, "quadrupole_coupling_mm_per_s": 8.14, "Vzz_1e21_V_per_m2": -18.6, "asymmetry": 0, "Vzz_axis": "along c"}, "Sb3": {"isomer_shift_mm_per_s": 2.07, "quadrupole_coupling_mm_per_s": -1.61, "Vzz_1e21_V_per_m2": 3.68, "asymmetry": 0.43, "Vzz_axis": "at right angles to c"}}, "mean_isomer_shift_mm_per_s": 1.18}, "structure": {"cell": {"a": 4.569, "c": 10.018}, "sites": [["La", "2g", 0, 0.5, 0.2436], ["Ni", "1a", 0, 0, 0], ["Ni", "2g", 0, 0.5, 0.6155], ["Pt", "1b", 0.5, 0.5, 0], ["Sb", "1c", 0.5, 0.5, 0.5], ["Sb", "1d", 0, 0, 0.5], ["Sb", "2g", 0, 0.5, 0.866]], "relaxed_in": "r²SCAN", "starting_structure": "a calculated one from the Alexandria database"}, "ground_state": {"method": "r²SCAN", "program": "dft", "energy_above_hull_meV_per_atom": 25, "magnetic_order": "none"}, "notes_on_the_results": {"notes": ["By Löwdin's projections, Sb1's valence shell holds 1.63 s and 3.54 p electrons, of which the p orbital along the axis of Vzz holds 1.32 electrons, and the two across it 1.11 each on average; Sb2's valence shell holds 1.63 s and 3.53 p electrons, of which the p orbital along the axis of Vzz holds 1.31 electrons, and the two across it 1.11 each on average; Sb3's valence shell holds 1.55 s and 3.67 p electrons, of which the p orbital along the axis of Vzz holds 1.19 electrons, and the two across it 1.24 each on average. These counts move charge from anions to cations, so they compare only between sites with like neighbours, and to about 0.03 electron. In our tests such counts followed large changes of a gradient, but not always those of about 10%. In a few test crystals an s electron was worth about −19 mm/s of shift, and a p electron +1."]}, "run_times": {"this_property": ["r²SCAN single point with electric field gradients, 2 runs (10 atoms): 23 s (968 k-points) and 47 s (1,960 k-points) on 16 vCPUs (AMD EPYC).", "r²SCAN single point (10 atoms, 432 k-points): 57 s on 4 vCPUs (AMD EPYC).", "Together these used 22 vCPU-minutes."]}}